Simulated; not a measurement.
{"material": "amorphous La₀.₆Hf₀.₄O₁.₇ on Si₃Ge", "family": "amorphous insulators on silicon, germanium and other cubic channels", "design": {"channel": "Si3Ge", "host": "La", "guest": "Hf", "share": 0.4, "nitrogen": 0}, "what": "one periodic stack of amorphous La₀.₆Hf₀.₄O₁.₇ and Si₃Ge(001), with two interfaces", "formula": "Hf16La24Ge24O84Si64", "method": "A stack is periodic, with two abrupt interfaces on Si₃Ge(001), and has no native oxide, interlayer, hydrogen or fixed charge. The insulator has just enough extra anions to take the electrons of the faces' cut bonds. The channel is an unstrained, ordered cell of eight atoms, and not a random alloy. The insulator was melted and quenched between the faces by the learned potential PET-MAD, with every mass set to 25 u, under restraints that keep the channel whole, its back bonds free of anions, the anions apart and the film unpolarised. Then r²SCAN relaxed it for up to about eight steps at one k-point, with the channel's inner planes held, and lined up the two sides by the potentials at their atoms. The insulator's edges are medians over 6 cells of the glass alone, which PET-MAD quenched and r²SCAN relaxed. They are from PBE0 with 1/ε∞ of exact exchange, in one snapshot of PET-MAD's zero-point and 300 K vibrations. The channel's edges are HSE06's at r²SCAN's lattice, with the valence edge raised as spin–orbit coupling raises r²SCAN's. The code is our DFT code, but for the channel's lattice and spin–orbit shift and the glass's ε∞, which are VASP's.", "check_against_measurements": {"summary": "This method failed its check, against internal photoemission from one group on 12 channels and photoemission from seven groups on silicon. Between channels, a change in the insulator's conduction edge over the channel's valence edge was 0.68 eV off (root mean square), where 0.5 was allowed and predicting no change gives 0.70. A change of insulator was 0.69 eV off for electrons, against 0.64, and 0.87 for holes, against 0.92. Without silica, both were about twice as far off as predicting no change. Against internal photoemission, the conduction edges of insulators other than silica lay 0.5 eV too low on silicon, on average, and 0.5 eV too high on germanium. Barriers for holes were 0.7 eV too high on average, and Al₂O₃'s and HfO₂'s on silicon 0.9 to 2.3 eV too high. Nine of the alloy channels weren't compared, SiGe among them. The channel's gap, which the barrier for electrons subtracts, is unchecked, as are the density, the permittivity and the bonds.", "properties": {}}, "caveats": ["The potential feels no long-range field, and it sets where the ions near the interface end up, and so the interface's dipole. Melting eight pairs again in r²SCAN moved their mean barriers by up to 0.7 eV, and the standard errors leave that out.", "A stack has a gap if r²SCAN gives it over 0.3 eV at its one k-point. The others are averaged in, and the mean is unsound if they are the majority.", "By our own rule, a cell is partly crystallised if its cations' strongest Bragg peak is over half a perfect crystal's. Glassy ones have 0.15 to 0.4 of it, and some lie between.", "The hybrid's gaps of these glasses can miss those of real films by about 2 eV either way. Silica's is 9.9 eV against a measured 8.9 (Afanas'ev and Stesmans, 2000)."], "against_photoemission": "This very pair wasn't compared. In the check's AlLaO₃ on Si, the insulator's conduction edge over the channel's valence edge is within 0.1 eV of one group's measured value, and the barrier for holes is 0.36 eV above what follows from that group's gap of the insulator. In the check's LaLuO₃ on Si, the insulator's conduction edge over the channel's valence edge is 0.12 eV below one group's measured value, and the barrier for holes is 0.21 eV above what follows from that group's gap of the insulator. In the check's LaScO₃ on Si, the insulator's conduction edge over the channel's valence edge is 0.18 eV below one group's measured value, and the barrier for holes is within 0.1 eV of what follows from that group's gap of the insulator. This design may miss by another amount.", "this_stack": {"electron_barrier_ev": 1.706, "hole_barrier_ev": 3.048, "r2scan_gap_at_one_k_point_ev": 1.128}, "mean_of_all_stacks": {"electron_barrier_ev": 2.049, "hole_barrier_ev": 2.704, "percent_with_a_gap": 90.0}, "partly_crystallised": false, "strongest_bragg_peak_of_the_cations": 0.432, "mean_atom_of_the_channel_faces": {"bonds_to_insulator_anions": 2.062, "bonds_to_insulator_cations": 0.0, "bonds_along_the_face": 0.0, "share_with_under_four_bonds": 0.0}, "largest_force_left_ev_angstrom": 0.062, "quench_ps": 13.8, "structure_from_learned_potential": {"lattice_angstrom": [[10.99, 0.0, 0.0], [0.0, 10.99, 0.0], [0.0, 0.0, 31.338]], "sites_fractional": [["Si", 0.0216, 0.0251, 0.4372], ["Si", 0.2463, 0.2149, 0.4469], ["Si", 0.9603, 0.4719, 0.4361], ["Si", 0.264, 0.7704, 0.4334], ["Si", 0.4767, 0.972, 0.4376], ["Si", 0.7581, 0.2636, 0.436], ["Si", 0.511, 0.5248, 0.4402], ["Si", 0.7218, 0.7265, 0.4398], ["Ge", 0.1293, 0.3672, 0.4028], ["Si", 0.3795, 0.1244, 0.3965], ["Ge", 0.1171, 0.8755, 0.3924], ["Si", 0.3769, 0.6284, 0.3941], ["Ge", 0.6147, 0.3763, 0.396], ["Si", 0.8757, 0.1274, 0.395], ["Ge", 0.6197, 0.8666, 0.3949], ["Si", 0.8679, 0.6241, 0.394], ["Si", 0.0031, 0.2509, 0.3521], ["Ge", 0.252, 0.0028, 0.3502], ["Si", 0.9945, 0.7461, 0.3502], ["Ge", 0.2477, 0.4966, 0.3533], ["Si", 0.4973, 0.2487, 0.3513], ["Ge", 0.7505, 0.9985, 0.3519], ["Si", 0.4976, 0.7476, 0.349], ["Ge", 0.7443, 0.4982, 0.3498], ["Si", 0.1236, 0.1264, 0.3069], ["Si", 0.3764, 0.3736, 0.3069], ["Si", 0.1236, 0.6264, 0.3069], ["Si", 0.3764, 0.8736, 0.3069], ["Si", 0.6236, 0.1264, 0.3069], ["Si", 0.8764, 0.3736, 0.3069], ["Si", 0.6236, 0.6264, 0.3069], ["Si", 0.8764, 0.8736, 0.3069], ["Si", 0.9986, 0.0014, 0.264], ["Si", 0.2514, 0.2486, 0.264], ["Si", 0.9986, 0.5014, 0.264], ["Si", 0.2514, 0.7486, 0.264], ["Si", 0.4986, 0.0014, 0.264], ["Si", 0.7514, 0.2486, 0.264], ["Si", 0.4986, 0.5014, 0.264], ["Si", 0.7514, 0.7486, 0.264], ["Ge", 0.1236, 0.3736, 0.2202], ["Si", 0.3764, 0.1264, 0.2202], ["Ge", 0.1236, 0.8736, 0.2202], ["Si", 0.3764, 0.6264, 0.2202], ["Ge", 0.6236, 0.3736, 0.2202], ["Si", 0.8764, 0.1264, 0.2202], ["Ge", 0.6236, 0.8736, 0.2202], ["Si", 0.8764, 0.6264, 0.2202], ["Si", 0.9986, 0.2486, 0.1753], ["Ge", 0.2514, 0.0014, 0.1753], ["Si", 0.9986, 0.7486, 0.1753], ["Ge", 0.2514, 0.5014, 0.1753], ["Si", 0.4986, 0.2486, 0.1753], ["Ge", 0.7514, 0.0014, 0.1753], ["Si", 0.4986, 0.7486, 0.1753], ["Ge", 0.7514, 0.5014, 0.1753], ["Si", 0.1236, 0.1264, 0.1315], ["Si", 0.3764, 0.3736, 0.1315], ["Si", 0.1236, 0.6264, 0.1315], ["Si", 0.3764, 0.8736, 0.1315], ["Si", 0.6236, 0.1264, 0.1315], ["Si", 0.8764, 0.3736, 0.1315], ["Si", 0.6236, 0.6264, 0.1315], ["Si", 0.8764, 0.8736, 0.1315], ["Si", 0.9999, 0.9968, 0.0871], ["Si", 0.257, 0.2466, 0.0881], ["Si", 0.0004, 0.4986, 0.0877], ["Si", 0.2516, 0.7528, 0.088], ["Si", 0.498, 0.0009, 0.0878], ["Si", 0.7526, 0.2488, 0.0874], ["Si", 0.5014, 0.4993, 0.0873], ["Si", 0.7562, 0.7478, 0.0879], ["Ge", 0.1269, 0.3689, 0.0438], ["Si", 0.3929, 0.1398, 0.0434], ["Ge", 0.126, 0.8732, 0.0411], ["Si", 0.3874, 0.639, 0.0451], ["Ge", 0.6263, 0.3708, 0.042], ["Si", 0.8811, 0.126, 0.0433], ["Ge", 0.6267, 0.8718, 0.0446], ["Si", 0.8809, 0.6241, 0.0433], ["Si", 0.0255, 0.224, 0.0001], ["Ge", 0.2456, 0.0279, 0.0004], ["Si", 0.0209, 0.7227, 0.9982], ["Ge", 0.247, 0.5222, 0.0037], ["Si", 0.5392, 0.2459, 0.9851], ["Ge", 0.736, 0.0128, 0.9977], ["Si", 0.5328, 0.7344, 0.9966], ["Ge", 0.7415, 0.5172, 0.9955], ["O", 0.9757, 0.9638, 0.481], ["O", 0.0584, 0.0325, 0.7983], ["O", 0.8774, 0.8235, 0.6009], ["La", 0.5749, 0.5184, 0.5503], ["O", 0.7487, 0.986, 0.8036], ["O", 0.3256, 0.3833, 0.8719], ["La", 0.9431, 0.0254, 0.5547], ["Hf", 0.9156, 0.9252, 0.7832], ["O", 0.6237, 0.6275, 0.9816], ["La", 0.6182, 0.8696, 0.545], ["La", 0.276, 0.9337, 0.5294], ["O", 0.9604, 0.7767, 0.9548], ["Hf", 0.6776, 0.8249, 0.8268], ["Hf", 0.4358, 0.0754, 0.6298], ["O", 0.5976, 0.3465, 0.9509], ["O", 0.9399, 0.5625, 0.8066], ["O", 0.7808, 0.2376, 0.8792], ["Hf", 0.9519, 0.2284, 0.8996], ["La", 0.0206, 0.4194, 0.6735], ["La", 0.1824, 0.8766, 0.7172], ["O", 0.0977, 0.8493, 0.5563], ["O", 0.1592, 0.1092, 0.5611], ["O", 0.7763, 0.0741, 0.6568], ["Hf", 0.3969, 0.8895, 0.8135], ["O", 0.439, 0.0007, 0.7643], ["La", 0.6795, 0.3918, 0.7389], ["O", 0.7103, 0.172, 0.7416], ["O", 0.0436, 0.6215, 0.5503], ["O", 0.7661, 0.7877, 0.4843], ["O", 0.898, 0.219, 0.5749], ["O", 0.3128, 0.2194, 0.4942], ["La", 0.0567, 0.3791, 0.7997], ["O", 0.4809, 0.8058, 0.955], ["Hf", 0.1385, 0.1482, 0.6321], ["O", 0.7441, 0.8211, 0.6795], ["O", 0.0238, 0.7862, 0.7608], ["O", 0.267, 0.0405, 0.6648], ["O", 0.7147, 0.3796, 0.5733], ["O", 0.5305, 0.5601, 0.6295], ["O", 0.8, 0.5559, 0.7104], ["O", 0.0505, 0.2017, 0.6848], ["O", 0.7902, 0.768, 0.7774], ["O", 0.1451, 0.4014, 0.524], ["O", 0.2031, 0.7274, 0.4784], ["O", 0.2446, 0.38, 0.6873], ["La", 0.2806, 0.7557, 0.9324], ["La", 0.7478, 0.6434, 0.6407], ["Hf", 0.3017, 0.212, 0.852], ["O", 0.9591, 0.2816, 0.9589], ["O", 0.4124, 0.2289, 0.9549], ["O", 0.0349, 0.7987, 0.6671], ["La", 0.6156, 0.9858, 0.7132], ["O", 0.656, 0.3838, 0.8094], ["Hf", 0.2394, 0.2811, 0.5552], ["O", 0.3146, 0.2148, 0.6137], ["O", 0.5577, 0.2125, 0.6071], ["O", 0.6144, 0.1157, 0.9779], ["O", 0.0661, 0.5499, 0.7288], ["O", 0.2635, 0.2589, 0.7936], ["O", 0.5267, 0.0001, 0.4853], ["O", 0.4652, 0.4052, 0.7243], ["Hf", 0.8711, 0.1783, 0.7078], ["La", 0.9507, 0.4236, 0.5552], ["O", 0.3102, 0.7305, 0.6947], ["O", 0.1356, 0.6353, 0.9809], ["La", 0.7632, 0.4701, 0.8788], ["O", 0.1257, 0.1282, 0.9818], ["O", 0.5128, 0.9184, 0.6477], ["O", 0.1358, 0.8366, 0.8883], ["O", 0.8669, 0.3601, 0.4478], ["Hf", 0.4386, 0.3975, 0.9226], ["O", 0.4091, 0.7607, 0.5506], ["La", 0.6524, 0.1725, 0.8272], ["O", 0.2957, 0.9716, 0.9494], ["La", 0.5509, 0.1812, 0.5277], ["O", 0.4344, 0.0211, 0.5668], ["O", 0.2922, 0.0145, 0.8487], ["O", 0.5429, 0.5051, 0.8864], ["La", 0.1239, 0.7012, 0.8285], ["O", 0.7533, 0.9513, 0.9447], ["O", 0.9722, 0.538, 0.4813], ["Hf", 0.8886, 0.915, 0.6586], ["O", 0.4764, 0.1852, 0.8685], ["O", 0.6943, 0.2173, 0.4787], ["O", 0.3771, 0.4102, 0.5669], ["O", 0.4932, 0.1544, 0.6856], ["O", 0.2278, 0.5307, 0.8011], ["La", 0.434, 0.3765, 0.6443], ["O", 0.4513, 0.4884, 0.4852], ["La", 0.9828, 0.7446, 0.496], ["La", 0.2567, 0.5833, 0.5357], ["O", 0.1359, 0.1132, 0.4523], ["O", 0.8089, 0.5009, 0.9454], ["O", 0.9141, 0.9958, 0.7212], ["O", 0.2212, 0.6562, 0.6083], ["O", 0.7543, 0.7604, 0.8788], ["O", 0.1075, 0.3226, 0.6045], ["O", 0.0109, 0.0232, 0.6251], ["O", 0.9511, 0.864, 0.8441], ["La", 0.284, 0.5492, 0.7299], ["O", 0.2589, 0.8084, 0.7831], ["O", 0.5495, 0.9415, 0.8528], ["O", 0.9175, 0.321, 0.7452], ["O", 0.9567, 0.0379, 0.8992], ["O", 0.33, 0.5131, 0.9537], ["O", 0.6249, 0.6181, 0.4538], ["La", 0.4332, 0.5572, 0.8299], ["O", 0.9713, 0.3793, 0.8651], ["O", 0.71, 0.0609, 0.5622], ["O", 0.6722, 0.6865, 0.5704], ["O", 0.9441, 0.567, 0.6223], ["O", 0.3571, 0.8818, 0.4494], ["O", 0.1266, 0.1831, 0.8725], ["Hf", 0.8786, 0.8668, 0.9091], ["La", 0.4907, 0.0184, 0.9223], ["Hf", 0.7467, 0.2156, 0.6098], ["O", 0.3377, 0.7206, 0.861], ["Hf", 0.9105, 0.6397, 0.752], ["O", 0.5275, 0.7481, 0.8017], ["La", 0.4075, 0.7361, 0.63], ["Hf", 0.0495, 0.7219, 0.6054], ["O", 0.8098, 0.3075, 0.6633], ["La", 0.3344, 0.2063, 0.7286], ["Hf", 0.1014, 0.9967, 0.8594]]}, "structure_after_r2scan": {"lattice_angstrom": [[10.99, 0.0, 0.0], [0.0, 10.99, 0.0], [0.0, 0.0, 31.338]], "sites_fractional": [["Si", 0.0206, 0.0269, 0.4362], ["Si", 0.2444, 0.2132, 0.4477], ["Si", 0.956, 0.469, 0.437], ["Si", 0.2644, 0.7729, 0.4322], ["Si", 0.4744, 0.9751, 0.4378], ["Si", 0.7568, 0.2615, 0.4362], ["Si", 0.5083, 0.526, 0.4402], ["Si", 0.7199, 0.7233, 0.4404], ["Ge", 0.1273, 0.3678, 0.4043], ["Si", 0.3784, 0.1264, 0.3967], ["Ge", 0.1156, 0.8759, 0.3921], ["Si", 0.3771, 0.6299, 0.3937], ["Ge", 0.613, 0.3759, 0.3968], ["Si", 0.8764, 0.13, 0.3943], ["Ge", 0.62, 0.868, 0.3964], ["Si", 0.8669, 0.6223, 0.3944], ["Si", 0.0038, 0.2523, 0.3517], ["Ge", 0.2524, 0.0033, 0.3501], ["Si", 0.9933, 0.7449, 0.3501], ["Ge", 0.2472, 0.4964, 0.3534], ["Si", 0.4971, 0.249, 0.3509], ["Ge", 0.7511, 0.9986, 0.3518], ["Si", 0.499, 0.7493, 0.3491], ["Ge", 0.7429, 0.4975, 0.3498], ["Si", 0.1236, 0.1264, 0.3069], ["Si", 0.3764, 0.3736, 0.3069], ["Si", 0.1236, 0.6264, 0.3069], ["Si", 0.3764, 0.8736, 0.3069], ["Si", 0.6236, 0.1264, 0.3069], ["Si", 0.8764, 0.3736, 0.3069], ["Si", 0.6236, 0.6264, 0.3069], ["Si", 0.8764, 0.8736, 0.3069], ["Si", 0.9986, 0.0014, 0.264], ["Si", 0.2514, 0.2486, 0.264], ["Si", 0.9986, 0.5014, 0.264], ["Si", 0.2514, 0.7486, 0.264], ["Si", 0.4986, 0.0014, 0.264], ["Si", 0.7514, 0.2486, 0.264], ["Si", 0.4986, 0.5014, 0.264], ["Si", 0.7514, 0.7486, 0.264], ["Ge", 0.1236, 0.3736, 0.2202], ["Si", 0.3764, 0.1264, 0.2202], ["Ge", 0.1236, 0.8736, 0.2202], ["Si", 0.3764, 0.6264, 0.2202], ["Ge", 0.6236, 0.3736, 0.2202], ["Si", 0.8764, 0.1264, 0.2202], ["Ge", 0.6236, 0.8736, 0.2202], ["Si", 0.8764, 0.6264, 0.2202], ["Si", 0.9986, 0.2486, 0.1753], ["Ge", 0.2514, 0.0014, 0.1753], ["Si", 0.9986, 0.7486, 0.1753], ["Ge", 0.2514, 0.5014, 0.1753], ["Si", 0.4986, 0.2486, 0.1753], ["Ge", 0.7514, 0.0014, 0.1753], ["Si", 0.4986, 0.7486, 0.1753], ["Ge", 0.7514, 0.5014, 0.1753], ["Si", 0.1236, 0.1264, 0.1315], ["Si", 0.3764, 0.3736, 0.1315], ["Si", 0.1236, 0.6264, 0.1315], ["Si", 0.3764, 0.8736, 0.1315], ["Si", 0.6236, 0.1264, 0.1315], ["Si", 0.8764, 0.3736, 0.1315], ["Si", 0.6236, 0.6264, 0.1315], ["Si", 0.8764, 0.8736, 0.1315], ["Si", 0.0006, 0.9975, 0.0879], ["Si", 0.2564, 0.2466, 0.0879], ["Si", 0.0007, 0.4977, 0.0891], ["Si", 0.2507, 0.754, 0.089], ["Si", 0.4965, 0.0018, 0.0884], ["Si", 0.7523, 0.2477, 0.0873], ["Si", 0.5015, 0.4973, 0.0877], ["Si", 0.7527, 0.7518, 0.0892], ["Ge", 0.1233, 0.3695, 0.0438], ["Si", 0.3965, 0.1419, 0.0438], ["Ge", 0.1298, 0.8786, 0.0421], ["Si", 0.3848, 0.6375, 0.0473], ["Ge", 0.628, 0.3714, 0.0419], ["Si", 0.8815, 0.1243, 0.0435], ["Ge", 0.6247, 0.8743, 0.0446], ["Si", 0.8824, 0.6298, 0.048], ["Si", 0.0247, 0.2226, 0.0001], ["Ge", 0.2514, 0.0308, 0.0008], ["Si", 0.0175, 0.7302, 0.0032], ["Ge", 0.2379, 0.5284, 0.0072], ["Si", 0.5444, 0.2479, 0.9859], ["Ge", 0.7401, 0.0103, 0.9973], ["Si", 0.5279, 0.7309, 0.9994], ["Ge", 0.7463, 0.5243, 0.0024], ["O", 0.9624, 0.9676, 0.4787], ["O", 0.0333, 0.0579, 0.7996], ["O", 0.8687, 0.8338, 0.5977], ["La", 0.5724, 0.5235, 0.5492], ["O", 0.7347, 0.9811, 0.799], ["O", 0.3261, 0.3642, 0.8746], ["La", 0.9404, 0.0311, 0.5521], ["Hf", 0.9092, 0.9346, 0.7801], ["O", 0.6222, 0.625, 0.9866], ["La", 0.6229, 0.8758, 0.5416], ["La", 0.2778, 0.9402, 0.5277], ["O", 0.9483, 0.782, 0.9617], ["Hf", 0.683, 0.8145, 0.8257], ["Hf", 0.4282, 0.0796, 0.632], ["O", 0.5961, 0.3462, 0.9479], ["O", 0.9624, 0.569, 0.7998], ["O", 0.7702, 0.219, 0.881], ["Hf", 0.9458, 0.2221, 0.899], ["La", 0.0275, 0.4313, 0.673], ["La", 0.1853, 0.8465, 0.7078], ["O", 0.0899, 0.8599, 0.552], ["O", 0.1568, 0.1161, 0.5612], ["O", 0.7685, 0.0828, 0.6569], ["Hf", 0.3993, 0.8709, 0.8141], ["O", 0.454, 0.986, 0.7685], ["La", 0.6877, 0.4098, 0.7451], ["O", 0.7136, 0.1901, 0.7427], ["O", 0.0433, 0.6294, 0.548], ["O", 0.764, 0.7841, 0.4854], ["O", 0.9015, 0.2253, 0.5757], ["O", 0.3106, 0.2206, 0.4953], ["La", 0.0573, 0.3758, 0.8036], ["O", 0.4735, 0.7959, 0.957], ["Hf", 0.1299, 0.1501, 0.6292], ["O", 0.7349, 0.8246, 0.679], ["O", 0.0308, 0.8058, 0.76], ["O", 0.2512, 0.0337, 0.6627], ["O", 0.7003, 0.3706, 0.5691], ["O", 0.5344, 0.5574, 0.6278], ["O", 0.8174, 0.5581, 0.7086], ["O", 0.0581, 0.2057, 0.6857], ["O", 0.7982, 0.7657, 0.7761], ["O", 0.1462, 0.4063, 0.5249], ["O", 0.2038, 0.7282, 0.4772], ["O", 0.2545, 0.3791, 0.6943], ["La", 0.2692, 0.7595, 0.932], ["La", 0.747, 0.6444, 0.6415], ["Hf", 0.3008, 0.1942, 0.8517], ["O", 0.9552, 0.2745, 0.9583], ["O", 0.4116, 0.2346, 0.9596], ["O", 0.0147, 0.7966, 0.6653], ["La", 0.6088, 0.9959, 0.7159], ["O", 0.6264, 0.3881, 0.8153], ["Hf", 0.2414, 0.2886, 0.5564], ["O", 0.3088, 0.219, 0.6162], ["O", 0.5561, 0.2099, 0.6121], ["O", 0.6208, 0.1186, 0.9783], ["O", 0.087, 0.5846, 0.7205], ["O", 0.2723, 0.2498, 0.794], ["O", 0.5153, 0.0055, 0.4867], ["O", 0.4985, 0.4552, 0.7207], ["Hf", 0.8708, 0.1895, 0.7066], ["La", 0.9527, 0.4288, 0.5541], ["O", 0.3271, 0.7148, 0.6887], ["O", 0.1292, 0.6415, 0.9847], ["La", 0.7317, 0.4438, 0.8932], ["O", 0.1295, 0.1301, 0.9832], ["O", 0.4995, 0.9262, 0.6545], ["O", 0.104, 0.8326, 0.8926], ["O", 0.8628, 0.3586, 0.4511], ["Hf", 0.4209, 0.3969, 0.9267], ["O", 0.4067, 0.7615, 0.5466], ["La", 0.6426, 0.1656, 0.8258], ["O", 0.3027, 0.9729, 0.9499], ["La", 0.5495, 0.1893, 0.5291], ["O", 0.432, 0.0189, 0.5698], ["O", 0.2754, 0.9961, 0.8443], ["O", 0.523, 0.5146, 0.8934], ["La", 0.1281, 0.7042, 0.8251], ["O", 0.7533, 0.9464, 0.9446], ["O", 0.9668, 0.5373, 0.4821], ["Hf", 0.8748, 0.9215, 0.6564], ["O", 0.4712, 0.1569, 0.8693], ["O", 0.6901, 0.2106, 0.4779], ["O", 0.3804, 0.4118, 0.5674], ["O", 0.4617, 0.1644, 0.6905], ["O", 0.2277, 0.5235, 0.8048], ["La", 0.4427, 0.3775, 0.6489], ["O", 0.4463, 0.4893, 0.4851], ["La", 0.9853, 0.7482, 0.4909], ["La", 0.2574, 0.5922, 0.5347], ["O", 0.1371, 0.108, 0.455], ["O", 0.8147, 0.5012, 0.9529], ["O", 0.9046, 0.0046, 0.7189], ["O", 0.218, 0.6867, 0.606], ["O", 0.762, 0.7579, 0.8786], ["O", 0.1083, 0.3324, 0.6056], ["O", 0.0012, 0.0272, 0.6245], ["O", 0.9454, 0.8731, 0.841], ["La", 0.3053, 0.5542, 0.7333], ["O", 0.2742, 0.785, 0.7768], ["O", 0.5498, 0.9216, 0.8549], ["O", 0.9282, 0.3294, 0.7445], ["O", 0.9544, 0.0351, 0.9012], ["O", 0.3117, 0.513, 0.9561], ["O", 0.6238, 0.6154, 0.4559], ["La", 0.4364, 0.5406, 0.8315], ["O", 0.9514, 0.3744, 0.865], ["O", 0.7094, 0.0685, 0.5624], ["O", 0.6528, 0.6997, 0.5745], ["O", 0.9415, 0.5706, 0.6191], ["O", 0.3549, 0.8849, 0.4492], ["O", 0.1225, 0.1813, 0.8722], ["Hf", 0.8885, 0.8598, 0.909], ["La", 0.5081, 0.0009, 0.9241], ["Hf", 0.7467, 0.2192, 0.609], ["O", 0.3278, 0.7263, 0.8611], ["Hf", 0.9272, 0.6525, 0.7469], ["O", 0.5332, 0.7279, 0.8045], ["La", 0.423, 0.742, 0.6248], ["Hf", 0.0418, 0.7328, 0.6011], ["O", 0.8173, 0.315, 0.6612], ["La", 0.2786, 0.187, 0.7245], ["Hf", 0.0885, 0.9968, 0.8575]]}, "definitions": "The barrier for holes is the channel's valence edge less the insulator's, and that for electrons is the insulator's conduction edge less the channel's. By our own rule, the glass's valence edge passes over one filled level for every 20 anions, which in oxides usually puts it 0.2 to 0.7 eV under the highest, and with nitrogen can put it further. Its conduction edge passes over up to as many empty levels that are spread over fewer than ten atoms.", "run_times": ["r²SCAN and HSE06 on the channel's crystal in our DFT code (8 atoms): 120 s on 16 vCPUs (Intel Xeon).", "melt, quench and vibrations of the glass with PET-MAD, 6 runs (100 atoms): 1,805 to 3,463 s each on 4 vCPUs (AMD EPYC).", "r²SCAN relaxation of the glass in our DFT code, 6 runs (100 atoms): 272 to 474 s each on 16 vCPUs (AMD EPYC, Intel Xeon).", "levels of the glass in our DFT code, once with HSE06 and twice with dielectric-dependent PBE0, 6 runs (100 atoms): 453 to 999 s each on 16 vCPUs (AMD EPYC, Intel Xeon).", "melt and quench of the insulator on the channel with PET-MAD, 10 runs (212 atoms): 571 to 1,368 s each on 16 vCPUs (AMD EPYC, Intel Xeon).", "r²SCAN relaxation of the stack in our DFT code, 10 runs (212 atoms): 209 to 742 s each on 16 vCPUs (AMD EPYC, Intel Xeon)."]}